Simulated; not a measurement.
{"formula": "Ca3AlN3", "space_group": "P2_1/c", "property": "Seebeck coefficient against doping and temperature", "of": {"carriers": "holes"}, "method": {"name": "Boltzmann equation at a constant relaxation time, on HSE06's bands with spin–orbit coupling, as our own script fitted them to its levels and r²SCAN's", "program": "The DFT code and BoltzTraP2 26.3.1", "known_error": "In our only tests with gaps over 1 eV in r²SCAN, on three oxides and TiCoSb, whose gaps reach 2.2 eV, it fell short of all 14 measured coefficients, typically by a third. Our checks add no k-points between the lines that a note describes, so a value can occasionally be off by several times what they show, above all where many bands cross near an edge, as in a supercell."}, "notes": ["Each mass is that of one parabolic band with as many holes and the same conductivity or Seebeck coefficient.", "The values without an axis are for grains of all orientations side by side. In so low a symmetry the axes are the conductivity's principal ones, which are found anew at each doping and temperature.", "While one sign of carrier conducts, the coefficient depends on how the relaxation time changes with energy, and not on its length. The second set of values has scattering in proportion to the density of states, which in doped crystals missed measurements by more, nearly always falling short, and sometimes had the wrong sign.", "Doping only moves the Fermi level in the static crystal's bands, which is crude at 10²¹ per cm³. Phonon drag and polarons are left out, and whether the crystal can be so doped or so heated isn't calculated.", "The remaining notes are on the crystal's structure and ground state.", "The gap in r²SCAN is typically 20 to 30% too narrow, by our tests."], "caution": "Some of these results are doubtful; see the notes after them.", "structure": {"cell": {"a": 6.854, "b": 6.099, "c": 9.761, "beta": 93.83}, "sites": [["Ca", "4e", 0.076, 0.1419, 0.1495], ["Ca", "4e", 0.3529, 0.7175, 0.8047], ["Ca", "4e", 0.3729, 0.2069, 0.9238], ["Al", "4e", 0.1601, 0.5904, 0.0601], ["N", "4e", 0.1033, 0.0389, 0.3823], ["N", "4e", 0.2585, 0.6242, 0.5288], ["N", "4e", 0.3397, 0.0685, 0.6762]], "relaxed_in": "r²SCAN", "starting_structure": "a calculated one from the Materials Project"}, "values": {"net_doping_per_cm3": [1e+18, 1e+19, 1e+20, 1e+21], "seebeck_coefficient_microvolt_per_K": {"300 K": [751, 553, 355, 162], "600 K": [809, 610, 412, 214], "900 K": [844, 646, 448, 250]}, "seebeck_coefficient_with_scattering_by_density_of_states_microvolt_per_K": {"300 K": [695, 497, 301, 123], "600 K": [782, 584, 386, 192], "900 K": [827, 629, 430, 234]}, "seebeck_coefficient_by_axis_microvolt_per_K": {"best conducting": {"300 K": [761, 563, 365, 170], "600 K": [807, 609, 410, 210], "900 K": [834, 636, 437, 238]}, "second": {"300 K": [740, 542, 344, 150], "600 K": [801, 602, 404, 206], "900 K": [839, 641, 442, 245]}, "third": {"300 K": [748, 549, 352, 162], "600 K": [820, 622, 424, 229], "900 K": [867, 669, 470, 274]}}, "conductivity_over_relaxation_time_1e18_per_ohm_m_s": {"300 K": [0.0058, 0.058, 0.58, 5.2], "600 K": [0.0038, 0.038, 0.37, 3.5], "900 K": [0.0028, 0.028, 0.28, 2.6]}, "conductivity_over_relaxation_time_by_axis_1e18_per_ohm_m_s": {"best conducting": {"300 K": [0.0076, 0.076, 0.76, 7.1], "600 K": [0.0051, 0.051, 0.51, 4.7], "900 K": [0.0037, 0.037, 0.37, 3.5]}, "second": {"300 K": [0.0056, 0.056, 0.55, 4.7], "600 K": [0.0034, 0.034, 0.33, 3.0], "900 K": [0.0024, 0.024, 0.24, 2.3]}, "third": {"300 K": [0.0043, 0.043, 0.42, 3.7], "600 K": [0.0028, 0.028, 0.28, 2.6], "900 K": [0.0023, 0.023, 0.23, 2.2]}}, "fermi_level_below_the_valence_band_top_eV": {"300 K": [-0.17, -0.11, -0.05, 0.02], "600 K": [-0.39, -0.27, -0.15, -0.03], "900 K": [-0.63, -0.45, -0.27, -0.09]}, "conductivity_mass_in_electron_masses": {"300 K": [4.8, 4.8, 4.9, 5.5], "600 K": [7.5, 7.5, 7.5, 8.1], "900 K": [10, 10, 10, 11]}, "seebeck_mass_in_electron_masses": {"300 K": [7.4, 7.4, 7.3, 6.8], "600 K": [5.7, 5.7, 5.7, 5.4], "900 K": [5.1, 5.1, 5.0, 4.9]}, "highest_power_factor_over_relaxation_time_1e10_W_per_m_K2_s": {"300 K": 14, "600 K": 16, "900 K": 16}, "doping_at_that_power_factor_per_cm3": {"300 K": 8e+20, "600 K": 1e+21, "900 K": 1e+21}, "seebeck_coefficient_at_that_power_factor_microvolt_per_K": {"300 K": 184, "600 K": 214, "900 K": 250}, "gap_of_these_bands_eV": 3.64}, "ground_state": {"method": "r²SCAN", "program": "dft", "energy_above_hull_meV_per_atom": 0, "magnetic_order": "none"}, "notes_on_the_results": {"notes": ["The bands are r²SCAN's, corrected by a fit to HSE06's own levels at 36 k-points. Near the edges the fit misses a point that is left out of it by about 6 meV, on average.", "The bands have a gap of 3.64 eV, against a gap of 3.10 eV in r²SCAN with spin–orbit coupling.", "Within 0.3 eV of their top, the valence bands have maxima at a point near k = (0.42, 0, 0.36) (one valley), at the zone-boundary point k = (0.5, 0, −0.5) (one valley, 0.02 eV lower), at the zone-boundary point k = (0.5, 0.5, 0) (one valley, 0.02 eV lower), at a point near k = (0.5, 0.25, 0) (2 valleys, 0.15 eV lower) and further off at other points. Here k is in the reciprocal axes of the conventional cell. Valleys with a barrier of under 15 meV between them count as one. Where two bands cross, the interpolation can make the crossing look like a valley.", "The sums count the calculated bands' states within 1.2 eV of the band edges, with BoltzTraP2's limit on the Fermi function's argument (fd._FD_XMAX) set to 60. For the second set, our script finds the mean squared velocity at each energy in bins of 0.005 meV, on up to eight randomly shifted k-meshes.", "BoltzTraP2 interpolated the bands from 385 k-points that symmetry leaves distinct, and misses further points near the edges by about 3 meV. The crystal's lattice planes lie up to 9.7 Å apart, so each k-point near a band edge was put on a line of 12 across the zone, at right angles to those planes. As a check, the sums were repeated with lines of half as many, and with a Fourier series that is smoother from one line to the next, each time with other random shifts. That changes the given tables of Seebeck coefficients and conductivities by 3% or less, with a coefficient's size taken as at least 86 μV/K and at most 500.", "The highest power factor is sought among the dopings of 10¹⁷ to 10²¹ per cm³ that give the coefficient the carriers' own sign, and leave the Fermi level within 0.5 eV of the gap. At 600 and 900 K it is still rising at one of those limits."]}, "run_times": {"this_property": ["r²SCAN+SOC single point with band energies, 7 runs (28 atoms, 24 k-points): from 17 s (bands at 6 k-points) to 55 s (bands at 55 k-points) on 16 vCPUs (AMD EPYC), summing to 4.0 min.", "Gaussian-process model of a hybrid's correction to the bands, 3 runs: 2 to 3 s each on 4 vCPUs (AMD EPYC), summing to 8 s.", "HSE06+SOC single point with band energies, 4 runs (28 atoms, 12 k-points, light settings): from 72 s (bands at 6 k-points) to 1.9 min (bands at 9 k-points) on 32 vCPUs (AMD EPYC), summing to 5.8 min.", "r²SCAN+SOC single point with band energies, 4 runs (28 atoms, 24 k-points): from 76 s to 6.0 min (both of those: bands at 68 k-points) on 16 vCPUs (Intel Xeon), summing to 11 min.", "BoltzTraP2, band interpolation and Boltzmann transport, 3 runs (28 atoms, 24 bands): from 16 s (385 irreducible k-points) to 19 s (262 irreducible k-points) on 4 vCPUs (AMD EPYC), summing to 53 s.", "BoltzTraP2, band interpolation and search for valleys (28 atoms, 24 bands, 120 irreducible k-points): 3 s on 4 vCPUs (AMD EPYC).", "Together these used 7.3 vCPU-hours."]}}